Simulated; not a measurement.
{"formula": "KNd(SO4)2", "space_group": "P-1", "property": "orbital make-up of the electronic states", "method": {"name": "r²SCAN, with Löwdin's projections of the states", "program": "our DFT code", "known_error": "In our tests on 61 crystals, our DFT code and VASP agreed within 0.05 eV on a centre and 1 point on a share nine times in ten, but another choice of orbitals often changes a share by 10 to 60% of itself, and typically moves a centre by 0.1 eV, or by 0.3 for an early metal's d and 0.7 for a metal's p."}, "notes": ["Our DFT code projects the states on free atoms' orbitals, made orthogonal by Löwdin's method, and our own script averages over energy, so counts and shares are approximate.", "A shell's centre is the mean energy of the middle 80% of its filled states, over all its element's atoms, and its marks are the means around their 10% and 90% points. Its count includes its share of the bonds, so a formally empty shell has one too.", "What a shell has below the lowest energy that is counted, as in the 2s bands of N, O and F, is left out, so its count can be short.", "Energies are from the valence-band top, and states are counted down to −12 eV, or −17 for K 3p. A shell may have gaps between its marks, so its centre is a mean and needn't be a level. Weight in a distant band can pull a mark far out, and the centre too.", "The shares of the highest filled and the lowest empty state are means over any states that are degenerate with them. Those within 0.3 eV can differ, since a flatter band nearby can outweigh that state.", "The rest of the states lies in shells that aren't named, such as most elements' outer s, or in no orbital, as between the atoms. Most metals' empty p shells aren't projected on, so their neighbours' counts and shares take in part of that weight.", "The d shell of Nd is wide enough to take in part of the neighbours' states, so its weight in the filled states can be too high.", "The remaining notes are on the crystal's structure and ground state.", "Nd is calculated as trivalent, with its 4f electrons held in the core, so their moment and levels are left out. Its PAW file is pslibrary's, regenerated with an added f projector that was set by agreement with VASP.", "The gap in r²SCAN is usually too narrow, but the 4f levels that are left out, above all Pr's and Tb's, can really lie inside a wide gap, and make the real one narrower still."], "structure": {"cell": {"a": 5.427, "b": 6.955, "c": 8.447, "alpha": 86.06, "beta": 88.56, "gamma": 88.26}, "sites": [["K", "2i", 0.2487, 0.1512, 0.3131], ["Nd", "2i", 0.185, 0.3187, 0.7961], ["S", "2i", 0.2581, 0.6731, 0.4309], ["S", "2i", 0.2788, 0.8014, 0.954], ["O", "2i", 0.037, 0.8061, 0.4248], ["O", "2i", 0.123, 0.6395, 0.9136], ["O", "2i", 0.164, 0.8783, 0.0978], ["O", "2i", 0.2225, 0.5359, 0.3069], ["O", "2i", 0.2758, 0.5773, 0.5904], ["O", "2i", 0.288, 0.9507, 0.8222], ["O", "2i", 0.4673, 0.2737, 0.0136], ["O", "2i", 0.4828, 0.7848, 0.3927]], "relaxed_in": "r²SCAN", "starting_structure": "a calculated one from the Materials Project"}, "values": {"filled_shells": {"K 3p": {"electrons_per_atom": 6.0, "centre_eV": -10.37, "lower_mark_eV": -10.4, "upper_mark_eV": -10.2}, "Nd 5d": {"electrons_per_atom": 1.1, "centre_eV": -3.79, "lower_mark_eV": -7.4, "upper_mark_eV": -0.7}, "S 3p": {"electrons_per_atom": 1.2, "centre_eV": -5.98, "lower_mark_eV": -6.4, "upper_mark_eV": -4.3}, "O 2p": {"electrons_per_atom": 4.9, "centre_eV": -2.64, "lower_mark_eV": -6.5, "upper_mark_eV": -0.3}}, "shares_within_0.3_eV_of_the_valence_band_top_percent": {"O 2p": 98, "Nd 5d": 1, "the rest": 1}, "shares_within_0.3_eV_of_the_conduction_band_bottom_percent": {"Nd 5d": 83, "O 2p": 6, "S 3p": 4, "the rest": 8}, "shares_of_the_highest_filled_state_percent": {"O 2p": 99, "the rest": 1}, "shares_of_the_lowest_empty_state_percent": {"Nd 5d": 82, "S 3p": 5, "O 2p": 4, "the rest": 8}}, "ground_state": {"method": "r²SCAN", "program": "our DFT code", "energy_above_hull_meV_per_atom": 5, "magnetic_order_without_4f_moments": "none"}, "notes_on_the_results": {"notes": ["The highest energy at which K 3p holds most of the states is −10.27 eV, and the next band begins 1.10 eV above that.", "The remaining notes are on the crystal's structure and ground state.", "The crystal lies 5 meV per atom above another structure of this formula, a measured one (COD 1540153) in space group P2_1/c."]}, "run_times": {"this_property": ["Our DFT code, r²SCAN single point with density of states (24 atoms, 60 k-points, 560-point k-mesh for the density of states): 57 s on 16 vCPUs (AMD EPYC)."]}}